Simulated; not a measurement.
{"formula": "Mg2RuGa6", "space_group": "P-3m1", "property": "Mössbauer parameters", "of": {"nucleus": "99Ru"}, "method": {"name": "r²SCAN", "program": "dft", "known_error": "In our tests its isomer shifts missed 11 measured ones by 0.06 mm/s on average, of a range of 1.9."}, "notes": ["The parameters are for atoms at rest. Velocities are for the γ ray of 89.4 keV. The coupling is eQVzz, for the excited level's tabulated quadrupole moment Q of +231 mb (Stone, IAEA, INDC(NDS)-0833, 2021).", "The isomer shift is against Ru metal, from the density at the nucleus by a straight line that is fitted to the measured shifts of 11 sites. Four of those are complex ions, which we calculated in salts of our own choice. We haven't compared this nucleus's calculated couplings with measured ones."], "values": {"sites": {"Ru": {"isomer_shift_mm_per_s": -0.52, "quadrupole_coupling_mm_per_s": -0.43, "Vzz_1e21_V_per_m2": -5.57, "asymmetry": 0, "Vzz_axis": "along c"}}}, "structure": {"cell": {"a": 5.308, "c": 6.305}, "sites": [["Mg", "2d", "1/3", "2/3", 0.0675], ["Ru", "1a", 0, 0, 0], ["Ga", "6i", 0.1679, 0.8321, 0.6736]], "relaxed_in": "r²SCAN", "starting_structure": "a calculated one from the Alexandria database"}, "ground_state": {"method": "r²SCAN", "program": "dft", "energy_above_hull_meV_per_atom": 85, "magnetic_order": "none"}, "notes_on_the_results": {"notes": ["By Löwdin's projections, Ru's d orbitals hold 7.72 electrons, and dxy + dx²−y² − (dxz + dyz)/2 − dz² is +0.13, with z along the axis of Vzz. These counts move charge from anions to cations, so they compare only between sites with like neighbours, and to about 0.03 electron. A positive imbalance makes Vzz more positive, but uneven p orbitals, which aren't counted, often outweigh it."]}, "run_times": {"this_property": ["r²SCAN single point with electric field gradients, 2 runs (9 atoms): 11 s (1,152 k-points) and 13 s (3,159 k-points) on 16 vCPUs.", "r²SCAN single point (9 atoms, 800 k-points): 39 s on 4 vCPUs (Intel Xeon).", "Together these used 9.0 vCPU-minutes."]}}